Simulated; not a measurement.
{"formula": "Mg2HgS3", "space_group": "Fdd2", "property": "point defect", "of": {"defect": "F on S's site", "site": ["S", "16b", 0.0102, 0.0811, 0.875]}, "method": {"name": "HSE06 supercell at one k-point, with the atoms held where r²SCAN left them after a search in PBEsol, and corrected for its size", "program": "VASP 6.6.1, with our DFT code for the band gap and the permittivities, and pydefect 0.10.1 for the correction"}, "notes": ["VASP then ran HSE06 on four of the defect's structures and on the perfect cell, with the atoms held. Those are the states that were stable in r²SCAN or might become so, and the hybrid hasn't tested any other charge. The valence-band top is the perfect cell's highest level, moved by r²SCAN's step from its k-point to the true top, and the gap of 2.7 eV is HSE06's by our DFT code. These values leave out spin–orbit coupling, which hardly changes the ground state's gap.", "Only the nearest neighbours are listed, so longer bonds may be left out.", "The remaining notes are on the crystal's structure and ground state.", "The gap in r²SCAN is typically 20 to 30% too narrow, by our tests."], "caution": "Some of these results are doubtful; see the notes after them.", "values": {"host_band_gap_eV": 2.75, "stable_charges": null, "transition_levels": [{"charges": "+1/-1", "above_valence_band_eV": null, "below_conduction_band_eV": null}]}, "structure": {"cell": {"a": 8.116, "b": 24.353, "c": 11.504}, "sites": [["Mg", "8a", 0, 0, 0], ["Mg", "8a", 0, 0, 0.4986], ["Mg", "16b", 0.0015, 0.1657, 0.4978], ["Hg", "16b", 0.0004, 0.3312, 0.4989], ["S", "16b", 0, 0.2455, 0.3684], ["S", "16b", 0.0102, 0.0811, 0.875], ["S", "16b", 0.0092, 0.4173, 0.8775]], "relaxed_in": "r²SCAN", "starting_structure": "a calculated one from the Alexandria database"}, "ground_state": {"method": "r²SCAN", "program": "our DFT code", "energy_above_hull_meV_per_atom": 34, "magnetic_order": "none"}, "notes_on_the_results": {"notes": ["Charges from +1 to −3 were calculated, in a supercell of 72 atoms whose images lie 11.5 Å apart. There, at one mean-value k-point, away from Γ, VASP relaxed 24 defect structures with PBEsol, and then, with r²SCAN, the best at each charge that the defect held. A relaxation stops, often at its first step in the second functional, once it is predicted to gain under 4 meV more in the first or 8 meV in the second, and that gain is counted. One that runs out of steps may have up to 50 meV left. The size correction (after Kumagai and Oba) uses a static permittivity of 9.1 to 9.9 by axis. Of three sites it is on the one that is lowest at a charge of +1, by 0.36 and 0.37 eV in PBEsol. Its other charges were started only there, and on another site its levels may differ.", "As the Fermi level rises through the gap, the defect's charge seems to go from +1 to −1. (+1/−1) isn't settled: at a charge of 0, the study in r²SCAN, with self-interaction taken out, traps its electron, and the hybrid binds it less than that study does, and by under 0.6 eV if at all, on a structure from that study. Whatever that state's energy, the charges +1 and −1 cross 2.12 eV above the valence-band top and 0.62 eV below the conduction-band bottom, so the donor level is at least that deep. The charge of −1 may not be stable at all, since the state at a charge of 0 may lie lower.", "Counting from the valence-band top, the study from r²SCAN's energies, in the same gap, has (+1/−1) at 1.96 eV.", "At a charge of +1, it has 2 Mg at 1.92 Å, where S had 2 Mg at 2.44 Å and 2 Hg at 2.57 Å (of which 2 Hg are now 3.58 to 3.67 Å away), and lies 0.7 Å off the site. At a charge of −1, it has 2 Mg at 1.89 Å, where S had 2 Mg at 2.44 Å and 2 Hg at 2.57 Å (of which 2 Hg are now 3.11 to 3.14 Å away), and lies 1.4 Å off the site, and 2 Hg atoms have moved 0.7 Å towards the defect's site.", "These further numbers aren't settled. A state at a charge of 0 isn't counted, since a carrier is bound less than in r²SCAN with its self-interaction taken out. If it is counted, then by HSE06's own states, at +1, 0 and −1, the metastable (+1/0) lies 0.13 eV below the conduction-band bottom.", "HSE06 often makes so wide a gap too narrow, by a few tenths of an eV or, in the widest, by over 2 eV, so levels may lie further from one edge or both than is given, and one just inside the true gap may be missed."], "on_the_method": {"known_error": "Twenty donors' levels were 0.13 eV from measured ones on average, but the eight deeper than 0.1 eV were 0.3 off and the worst 1.2."}}, "run_times": {"this_property": ["Our DFT code, r²SCAN single point (24 atoms, 25 k-points): 18 s on 4 vCPUs (AMD EPYC).", "Our DFT code, HSE06 single point (24 atoms, 25 k-points): 1.7 min on 32 vCPUs (AMD EPYC).", "Our DFT code, r²SCAN single point with band energies (24 atoms, 32 k-points, bands at 4 k-points): 32 s on 4 vCPUs (AMD EPYC).", "Our DFT code, r²SCAN DFPT Γ-point phonons, permittivity and Born charges with their ground state (24 atoms, 32 k-points, further k-points of its own for the field's response): 3.4 min on 16 vCPUs (AMD EPYC).", "pydefect, finite-size charge corrections, 30 runs: 2 to 5 s each on 4 vCPUs, summing to 89 s.", "Its runs, timed or not, include those on the perfect crystal, and the semilocal search for the defect's structures."]}}